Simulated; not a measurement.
{"formula": "SrPdGeO5", "space_group": "C2/c", "property": "band gap", "method": {"name": "HSE06, without phonons or spin–orbit coupling, but for the values that name the coupling", "program": "dft", "known_error": "We have no test on such crystals, and in our tests on nine compounds of Pd, Pt or Ir without moments, none an oxide, fluoride or chloride, HSE06 missed the measured gap by 0.3 eV on average, either way."}, "notes": ["HSE06's band edges were sought on its k-mesh, at points where the ground state's bands lie at or near their edges, and where its own levels pointed to a narrower gap. So a place that symmetry doesn't fix is usually taken from those bands, and is only rough.", "The change that spin–orbit coupling makes to the gap is from HSE06 made self-consistent with it.", "Coordinates of k are in the reciprocal axes of the conventional cell."], "values": {"band_gap_eV": 1.44, "gap_type": "indirect", "valence_top_at": "near k = (0, 0.47, 0)", "conduction_bottom_at": "zone-boundary point k = (0, 1, 0)", "least_direct_gap_eV": 1.5, "least_direct_gap_at": "zone-boundary point k = (0, 1, 0)", "band_gap_with_spin_orbit_eV": 1.46, "least_direct_gap_with_spin_orbit_eV": 1.52}, "structure": {"cell": {"a": 6.778, "b": 9.181, "c": 7.251, "beta": 115.08}, "sites": [["Sr", "4e", 0, 0.3393, 0.25], ["Pd", "4a", 0, 0, 0], ["Ge", "4e", 0, 0.6945, 0.25], ["O", "4e", 0, 0.0812, 0.25], ["O", "8f", 0.1043, 0.2027, 0.6073], ["O", "8f", 0.1908, 0.4269, 0.9285]], "relaxed_in": "r²SCAN", "starting_structure": "a calculated one from the Alexandria database"}, "ground_state": {"method": "r²SCAN", "program": "dft", "energy_above_hull_meV_per_atom": 32, "band_gap_eV": 0.18, "magnetic_order": "none"}, "run_times": {"this_property": ["HSE06 single point with band energies, 2 runs (16 atoms): 29 s (48 k-points, bands at 5 k-points) and 45 s (84 k-points, bands at 7 k-points) on 16 vCPUs (AMD EPYC).", "r²SCAN+SOC single point with band energies (16 atoms, 63 k-points, with a search for the band edges over many further k-points): 29 s on 16 vCPUs (AMD EPYC).", "HSE06+SOC single point with band energies (16 atoms, 48 k-points, bands at 2 k-points): 2.3 min on 32 vCPUs (AMD EPYC).", "Together these used 1.7 vCPU-hours."]}}